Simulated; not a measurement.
{"step": "H2O* + O* → 2 OH*", "face": "Mo₅Si₃(110)", "about": "Part of a network of reactions for the thermal atomic layer deposition of Mo5Si3 on itself. The slab was cut from the crystal at rev-vdW-DF2's lattice (a = 9.661, c = 4.905 Å), and is 6.8 Å thick, with its lowest 39% of atoms held and Si outermost. In rev-vdW-DF2 it had the lowest surface energy of 18 endings of 3 low-index faces that aren't polar, each in its smallest cell, at chemical potentials midway between those of the film's equilibria with its two neighbouring solids. In rev-vdW-DF2's tests of this slab with Cl, CO and an adatom, a finer k-mesh than the energies' moved an energy of adsorption by up to 0.01 eV (0.7%), a wider cell (where the site was the same) by 0.010 eV (0.5%), and more held layers by 0.11 eV (5.8%), where the percentages are of those energies' mean size.", "method": "Plane-wave PAW DFT in our DFT code. rev-vdW-DF2 made the structures and vibrations, from starts that learned potentials proposed, and r²SCAN+rVV10, optB88-vdW and RPBE are single points on those structures. optB88-vdW is close kin to rev-vdW-DF2, so their agreement shows little, and RPBE has no dispersion, so it binds large fragments too weakly. A star marks what is adsorbed. Each fragment is alone in its cell on a clean face, where a film that grows is crowded and rough. Energies are electronic, with no zero-point energy unless they say so. The slab is Mo30Si24, with its lowest 21 atoms held, in a cell of 1.01 nm² by 22.5 Å, with a dipole correction. Its k-mesh is 2×2 shifted for structures and 3×3 for energies, which are extrapolated from a Gaussian smearing of 0.2 eV. Each energy had a search for lower electronic states. rev-vdW-DF2's also tested for a magnet, and the other methods have spin only where it found one. Wavenumbers are with the slab held still, so by the reduced mass the stretch of a bond to one of its atoms is too low, by up to about half where that atom is much the lighter. Reactants and products are each at their lowest found, and apart, from runs that aren't among those timed here. Atoms count as bonded within 1.22 times the sum of their covalent radii plus 0.1 Å, and hollows of different stacking aren't told apart.", "search": "The learned potential PET-MAD began 18 scans and 40 guesses with the bonds half made, and refined the lowest, which it also tried at 24 other places. Another learned potential climbed from 32 copies of the lowest tops. DFT tried 3 of the lowest paths, and a lower one may exist. Moves between sites and conformers are taken to be faster than the step. One calculator jumped between all these structures, which is the likely cause of any warning on its trajectory's energy.", "known_errors": ["Against 15 barriers of small molecules on Ru, Rh, Ir and NiAl, derived from measurements (three are those of functionals that match molecular beams, one of them RPBE), the mean absolute error was 0.41 eV (46% of the mean size) in rev-vdW-DF2, 0.50 (55%) in r²SCAN+rVV10, 0.35 (39%) in optB88-vdW and 0.16 (18%) in RPBE. On average rev-vdW-DF2 put the 7 from the gas 0.56 eV (77%) too low, the 5 splittings on the surface 0.29 eV (31%) too low and the 3 recombinations 0.28 eV (22%) too high. In rev-vdW-DF2, 29 differences between them of over 0.2 eV (0.87 on average) were 58% off, and 86% had the right sign. So rev-vdW-DF2 missed our pass mark (0.2 eV and 25%, with differences under 50% off and 85% right in sign). RPBE met it. Trends between faces are barely tested. No measured case had a halogen, a precursor or a large ligand, or was on Mo or a silicide.", "A random 162 steps were searched again on PET-MAD alone, about three times as hard and from another seed. In rev-vdW-DF2 its top was over 0.1 eV lower (about 14% of a typical barrier) in 24, and that much higher in 11. Only 10 of the lower ones were converged saddles that lead to the products, and those were at most 0.5 eV lower.", "As a test of the program alone, VASP made r²SCAN+rVV10 single points on the same structures for 1099 steps of smaller fragments without spin. Its barriers differed from our DFT code's by a mean 0.004 eV (0.6% of their mean size), and by at most 0.03."], "outcome": "The top is a saddle that was converged on DFT's forces, with a negative curvature along its mode. DFT relaxations from its two sides gave the structures before and after it. Those could stop at 0.05 eV/Å, so either may be a shelf and no true minimum.", "top_above_the_reactants_eV": {"rev-vdW-DF2": 0.42, "r²SCAN+rVV10": 0.48, "optB88-vdW": 0.46, "RPBE": 0.49, "range": "0.07 eV, 15% of their mean size (0.06 eV without RPBE)"}, "reaction_energy_eV": {"rev-vdW-DF2": -0.36, "r²SCAN+rVV10": -0.39, "optB88-vdW": -0.4, "RPBE": -0.38, "range": "0.04 eV, 10% of their mean size (0.04 eV without RPBE)", "signs": "agree"}, "rates": {"about": "By transition-state theory, at kT/h over the highest in free energy of the top and the two sides, with no tunnelling, diffusion or count of equivalent paths. Where two fragments meet, a constant is per site, and is to be multiplied by both coverages. The adsorbate's atoms vibrate harmonically on a rigid slab, with imaginary modes and those under 50 cm⁻¹ raised to that, which understates the entropy of what is loosely bound.", "°C": [200, 300, 400], "forward": {"rev-vdW-DF2_zero_point_change_to_the_top_eV": -0.1, "rev-vdW-DF2_prefactor_over_the_top_at_300_°C_per_s": "7.4e+11", "log10_rate_constant_per_s": {"rev-vdW-DF2": [8.4, 9.0, 9.4], "r²SCAN+rVV10": [7.9, 8.5, 9.0], "optB88-vdW": [8.1, 8.7, 9.2], "RPBE": [7.7, 8.4, 8.9], "range": [0.7, 0.6, 0.5], "range_without_RPBE": [0.5, 0.5, 0.4]}}, "backward": {"rev-vdW-DF2_zero_point_change_to_the_top_eV": -0.12, "rev-vdW-DF2_prefactor_over_the_top_at_300_°C_per_s": "4.6e+12", "log10_rate_constant_per_s": {"rev-vdW-DF2": [5.6, 6.8, 7.7], "r²SCAN+rVV10": [4.7, 6.1, 7.1], "optB88-vdW": [4.8, 6.2, 7.2], "RPBE": [4.6, 6.1, 7.0], "range": [1.0, 0.7, 0.7], "range_without_RPBE": [0.9, 0.7, 0.6]}}}, "in_rev-vdW-DF2": {"apart": {"H2O*": "O to 1 Mo", "O*": "O to 2 Mo and 1 Si", "OH*": "O to 2 Mo"}, "along_the_path": {"before": {"eV_against_the_top_on_the_structures_mesh": -0.21, "parting_O1–H2_Å": 0.98, "forming_H2–O4_Å": 1.99, "bonded": "O to 2 Mo and 1 Si"}, "top": {"eV_against_the_top_on_the_structures_mesh": 0.0, "parting_O1–H2_Å": 1.22, "forming_H2–O4_Å": 1.26, "bonded": "O to 1 Si; O to 2 Mo and 1 Si"}, "after": {"eV_against_the_top_on_the_structures_mesh": -0.41, "parting_O1–H2_Å": 3.24, "forming_H2–O4_Å": 0.98, "bonded": "O to 1 Si; O to 2 Mo and 1 Si"}}, "at_the_top": {"bonds_to_the_slab_Å": {"O1–Si(s)": [1.87], "O4–Si(s)": [1.8], "O4–Mo(s)": [2.23, 2.29]}, "own_bonds_Å": {"O1–H2": 1.22, "O1–H3": 0.98}, "bader_charge_e": -1.49, "bader_charges_e": {"O1": -1.29, "H2": 0.62, "H3": 0.56, "O4": -1.38}, "work_function_eV": {"clean": 4.92, "with_it": 4.53}, "d_band_centre_of_the_bonded_atoms_when_clean_eV": -0.32, "largest_move_of_a_slab_atom_Å": 0.12, "wavenumbers_cm-1": "919i 196 246 315 418 447 491 646 842 1264 1486 3552", "structure_Å": "O1 0.00 0.00 1.55; H2 -0.72 -0.87 1.09; H3 -0.53 0.65 2.06; O4 -1.30 -1.66 0.30; Si(s) 0.81 0.71 0.03; Si(s) -2.38 -0.82 -0.86; Mo(s) 0.45 -1.64 -1.09; Mo(s) -1.44 -3.58 -0.95"}}, "run_times": ["a search for a fragment's poses with the learned potential PET-MAD (57 atoms): 101 s on 16 vCPUs (Intel Xeon).", "a search for a step's saddles with the learned potential PET-MAD (58 atoms): 1,407 s on 16 vCPUs (Intel Xeon).", "rev-vdW-DF2 search for a saddle and its ends in our DFT code, with the learned potential PET-MAD choosing the steps (58 atoms): 1,211 s on 16 vCPUs (Intel Xeon).", "rev-vdW-DF2 relaxation of a slab in our DFT code (54 atoms): 20 s on 16 vCPUs (AMD EPYC).", "rev-vdW-DF2 single point on a slab in our DFT code, with a search for lower electronic states, 3 runs (54 to 58 atoms): 14 to 278 s each on 16 vCPUs (AMD EPYC, Intel Xeon).", "r²SCAN+rVV10 single point on a slab in our DFT code, with a search for lower electronic states, 2 runs (54 to 58 atoms): 82 to 105 s each on 16 vCPUs (AMD EPYC, Intel Xeon).", "optB88-vdW single point on a slab in our DFT code, with a search for lower electronic states, 2 runs (54 to 58 atoms): 19 to 31 s each on 16 vCPUs (AMD EPYC).", "RPBE single point on a slab in our DFT code, with a search for lower electronic states, 2 runs (54 to 58 atoms): 16 to 28 s each on 16 vCPUs (AMD EPYC).", "searches for saddles and their ends with a learned potential, and not DFT (58 atoms): 27 s on one shared H100.", "rev-vdW-DF2 force constants of an adsorbate by finite differences in our DFT code (58 atoms): 393 s on 16 vCPUs (Intel Xeon)."]}